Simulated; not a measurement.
{"material": "CuZn(110) on B-ended ZrB₂(0001) (aluminium diboride structure)", "family": "metal films on borides", "design": {"metal": "CuZn(110)", "substrate": "ZrB2(0001):B"}, "interface": "CuZn(110) on B-ended ZrB₂(0001) (aluminium diboride structure)", "metal_structure": "caesium chloride", "model": "A clean film on a clean face, at 0 K. It is strained to a common cell with at least six of its atoms to a layer, and never to a smaller one or a multiple of that, even where the two lattices match, so it usually meets the face at many different sites. The work of adhesion is the work to part them, or twice the metal's surface energy if that is less. The contact angle follows from it by the Young–Dupré equation.", "method": "r²SCAN+rVV10 with PAW at 450 eV, in the DFT code. The learned potential PET-MAD searched for the face's reconstruction and the film's placing, and DFT relaxed the lowest that it found, with the ceramic's lower half held and the film's outer layers rigid. There is no dipole correction. Each material's crystal and surface energy, and an insulator's band edges, were calculated once beforehand, and aren't among this design's timed runs.", "check_against_measurements": {"summary": "The work of adhesion was compared with published wetting, mostly read at second hand (Samsonov 1973, Passerone 2006 and 2007, and others). Nearly all is of liquid drops, whose works were divided by 0.78, the median ratio of the liquids' measured tensions to the calculated surface energies. On 18 pairs, changes were 1.21 J/m² off, against 1.36 for predicting none. All 18 were calculated to wet fully, though 13 were measured at over 90°, perhaps on oxidised faces. Each value is then twice the metal's surface energy, whatever the substrate. With one disputed pair, Cu on TiB₂, the method is no better than predicting no change. The height is unchecked. Those pairs are all on TiB₂, ZrB₂ and HfB₂, so the other borides are unchecked, as are films of Sb, Bi and compounds.", "properties": {"work of adhesion": {"bar": "missed, with an error in a change of 1.21 J/m² where at most 0.45 was allowed, and 55% of signs right where 80% were needed", "least_change_taken_as_resolved": "1.3 J/m²"}}}, "warnings": ["The film is perfectly ordered, and none of its elements is let gather at a face. Its contact angle is only formal."], "work_of_adhesion_J_per_m2": 3.23, "work_to_part_J_per_m2": 3.77, "work_to_part_before_sides_relax_J_per_m2": 4.24, "work_to_part_by_PET_MAD_J_per_m2": 2.87, "given_back_as_sides_relax_J_per_m2": {"film": 0.35, "ceramic": 0.13}, "contact_angle_degrees": 0, "metal_surface_energy_J_per_m2": 1.61, "ceramic_surface_energy_mean_of_both_faces_J_per_m2": 4.35, "first_layer_above_highest_ceramic_atom_angstrom": 1.84, "first_layer_to_nearest_ceramic_atom": {"Cu–B": {"least_angstrom": 2.18, "mean_angstrom": 2.2, "film_atoms": 6, "film_atoms_near_the_least": 6, "near_means_within_angstrom": 0.35}, "Cu–Zr": {"least_angstrom": 3.06, "mean_angstrom": 3.59, "film_atoms": 6, "film_atoms_near_the_least": 2, "near_means_within_angstrom": 0.35}, "Zn–B": {"least_angstrom": 2.2, "mean_angstrom": 2.22, "film_atoms": 6, "film_atoms_near_the_least": 6, "near_means_within_angstrom": 0.35}, "Zn–Zr": {"least_angstrom": 4.09, "mean_angstrom": 4.11, "film_atoms": 6, "film_atoms_near_the_least": 6, "near_means_within_angstrom": 0.35}}, "in_the_top_angstrom_of_a_cell_of_the_bare_face": "2 B", "area_angstrom2": 69.4, "film_principal_strains": [0.0264, -0.0572], "angle_as_laid_between_film_shortest_in_plane_bond_and_face_shortest_repeat_degrees": 27.0, "k_mesh": [5, 2, 1], "crystals": ["CuZn is indexed in Pm-3m, with a = 2.906 Å, as DFT relaxed it. It started from the Crystallography Open Database's entry 9008814, which PET-MAD relaxed first."], "structure_relaxed_by_PET_MAD": {"cell_angstrom": [[4.746, 2.74, 0.0], [-6.328, 10.96, 0.0], [0.0, 0.0, 28.046]], "elements": ["B", "B", "B", "B", "B", "B", "B", "B", "B", "B", "B", "B", "B", "B", "B", "B", "Zr", "Zr", "Zr", "Zr", "Zr", "Zr", "Zr", "Zr", "B", "B", "B", "B", "B", "B", "B", "B", "B", "B", "B", "B", "B", "B", "B", "B", "Zr", "Zr", "Zr", "Zr", "Zr", "Zr", "Zr", "Zr", "B", "B", "B", "B", "B", "B", "B", "B", "B", "B", "B", "B", "B", "B", "B", "B", "Zr", "Zr", "Zr", "Zr", "Zr", "Zr", "Zr", "Zr", "Zn", "Zn", "Zn", "Zn", "Zn", "Zn", "Cu", "Cu", "Cu", "Cu", "Cu", "Cu", "Zn", "Zn", "Zn", "Zn", "Zn", "Zn", "Cu", "Cu", "Cu", "Cu", "Cu", "Cu", "Zn", "Zn", "Zn", "Zn", "Zn", "Zn", "Cu", "Cu", "Cu", "Cu", "Cu", "Cu", "Zn", "Zn", "Zn", "Zn", "Zn", "Zn", "Cu", "Cu", "Cu", "Cu", "Cu", "Cu"], "positions_angstrom": [[0.009, 9.149, 14.28], [-3.16, 9.134, 14.217], [1.552, 6.41, 14.249], [-1.585, 6.366, 14.255], [3.164, 3.658, 14.217], [0.017, 3.656, 14.281], [-1.578, 11.836, 14.343], [-4.775, 11.898, 14.339], [-3.183, 7.305, 14.282], [-1.581, 10.045, 14.209], [-1.583, 4.599, 14.248], [0.022, 7.297, 14.254], [-0.002, 1.831, 14.21], [1.568, 4.554, 14.284], [-4.717, 10.028, 14.347], [-3.17, 12.823, 14.342], [-4.746, 8.224, 12.496], [-3.17, 10.973, 12.529], [-3.167, 5.485, 12.482], [-1.579, 8.217, 12.524], [-1.586, 2.748, 12.524], [0.001, 5.48, 12.481], [-6.321, 10.952, 12.531], [1.583, 2.741, 12.497], [-0.004, 9.136, 10.735], [-3.162, 9.138, 10.739], [1.584, 6.394, 10.73], [-1.582, 6.396, 10.731], [3.168, 3.654, 10.74], [-0.001, 3.651, 10.735], [-1.584, 11.874, 10.743], [1.581, 0.913, 10.743], [-3.163, 7.311, 10.736], [-1.586, 10.048, 10.74], [-1.583, 4.566, 10.731], [-0.001, 7.307, 10.731], [-0.001, 1.823, 10.74], [1.586, 4.566, 10.736], [-4.744, 10.049, 10.743], [3.166, 1.828, 10.743], [-4.746, 8.22, 8.962], [-3.164, 10.96, 8.962], [-3.164, 5.48, 8.962], [-1.582, 8.22, 8.962], [-1.582, 2.74, 8.962], [0.0, 5.48, 8.962], [0.0, 0.0, 8.962], [1.582, 2.74, 8.962], [0.0, 9.134, 7.189], [-3.164, 9.134, 7.189], [1.582, 6.394, 7.189], [-1.582, 6.394, 7.189], [3.164, 3.654, 7.189], [0.0, 3.654, 7.189], [-1.582, 11.874, 7.189], [1.582, 0.914, 7.189], [-3.165, 7.307, 7.189], [-1.583, 10.047, 7.189], [-1.583, 4.566, 7.189], [-0.001, 7.307, 7.189], [-0.001, 1.826, 7.189], [1.581, 4.566, 7.189], [-4.747, 10.047, 7.189], [3.163, 1.826, 7.189], [-0.0, 10.96, 5.5], [-3.164, 10.96, 5.5], [1.582, 8.22, 5.5], [-1.582, 8.22, 5.5], [3.164, 5.48, 5.5], [-0.0, 5.48, 5.5], [4.746, 2.74, 5.5], [1.582, 2.74, 5.5], [-1.334, 10.492, 16.355], [0.783, 6.841, 16.344], [-3.433, 14.17, 16.367], [1.052, 11.869, 16.365], [3.158, 8.21, 16.344], [-1.084, 15.525, 16.359], [-1.184, 12.977, 16.164], [0.9, 9.377, 16.3], [3.069, 5.622, 15.611], [-3.606, 11.694, 16.175], [-1.512, 8.07, 15.634], [0.65, 4.326, 16.301], [-2.299, 12.16, 18.336], [-0.234, 8.468, 18.309], [1.986, 4.89, 18.313], [0.088, 13.526, 18.337], [2.249, 9.908, 18.306], [4.238, 6.196, 18.317], [-0.022, 10.962, 18.397], [2.031, 7.418, 18.4], [-2.123, 14.624, 18.423], [-2.419, 9.656, 18.424], [-0.265, 5.916, 18.391], [-4.55, 13.324, 18.396], [-1.412, 10.636, 20.49], [0.697, 6.982, 20.49], [-3.521, 14.289, 20.49], [0.961, 12.006, 20.49], [3.07, 8.352, 20.49], [-1.148, 15.659, 20.49], [-1.28, 13.147, 20.49], [0.829, 9.494, 20.49], [2.939, 5.84, 20.49], [-3.653, 11.777, 20.49], [-1.544, 8.124, 20.49], [0.566, 4.47, 20.49], [-2.466, 12.462, 22.545], [-0.357, 8.809, 22.545], [1.752, 5.155, 22.545], [-0.094, 13.832, 22.545], [2.016, 10.179, 22.545], [4.125, 6.525, 22.545], [-0.225, 11.321, 22.546], [1.884, 7.667, 22.546], [-2.335, 14.974, 22.546], [-2.598, 9.95, 22.546], [-0.489, 6.297, 22.546], [-4.708, 13.604, 22.546]]}, "structure_relaxed_by_DFT": {"cell_angstrom": [[4.746, 2.74, 0.0], [-6.328, 10.96, 0.0], [0.0, 0.0, 28.046]], "elements": ["B", "B", "B", "B", "B", "B", "B", "B", "B", "B", "B", "B", "B", "B", "B", "B", "Zr", "Zr", "Zr", "Zr", "Zr", "Zr", "Zr", "Zr", "B", "B", "B", "B", "B", "B", "B", "B", "B", "B", "B", "B", "B", "B", "B", "B", "Zr", "Zr", "Zr", "Zr", "Zr", "Zr", "Zr", "Zr", "B", "B", "B", "B", "B", "B", "B", "B", "B", "B", "B", "B", "B", "B", "B", "B", "Zr", "Zr", "Zr", "Zr", "Zr", "Zr", "Zr", "Zr", "Zn", "Zn", "Zn", "Zn", "Zn", "Zn", "Cu", "Cu", "Cu", "Cu", "Cu", "Cu", "Zn", "Zn", "Zn", "Zn", "Zn", "Zn", "Cu", "Cu", "Cu", "Cu", "Cu", "Cu", "Zn", "Zn", "Zn", "Zn", "Zn", "Zn", "Cu", "Cu", "Cu", "Cu", "Cu", "Cu", "Zn", "Zn", "Zn", "Zn", "Zn", "Zn", "Cu", "Cu", "Cu", "Cu", "Cu", "Cu"], "positions_angstrom": [[0.021, 9.132, 14.254], [-3.161, 9.112, 14.196], [1.562, 6.401, 14.212], [-1.581, 6.36, 14.218], [3.15, 3.659, 14.196], [0.013, 3.667, 14.25], [-1.573, 11.835, 14.313], [-4.773, 11.894, 14.306], [-3.178, 7.286, 14.255], [-1.571, 10.03, 14.198], [-1.583, 4.586, 14.212], [0.025, 7.286, 14.217], [-0.004, 1.837, 14.198], [1.56, 4.558, 14.251], [-4.722, 10.017, 14.314], [-3.173, 12.817, 14.306], [-4.745, 8.213, 12.494], [-3.17, 10.966, 12.535], [-3.166, 5.479, 12.474], [-1.578, 8.209, 12.516], [-1.586, 2.742, 12.513], [0.001, 5.474, 12.474], [-6.323, 10.946, 12.533], [1.579, 2.739, 12.491], [-0.005, 9.132, 10.73], [-3.164, 9.136, 10.735], [1.582, 6.391, 10.721], [-1.582, 6.392, 10.722], [3.167, 3.649, 10.733], [-0.002, 3.647, 10.728], [-1.584, 11.872, 10.739], [1.582, 0.908, 10.738], [-3.163, 7.309, 10.729], [-1.586, 10.047, 10.734], [-1.582, 4.564, 10.721], [-0.001, 7.305, 10.722], [-0.0, 1.82, 10.733], [1.586, 4.564, 10.728], [-4.746, 10.047, 10.739], [3.166, 1.824, 10.738], [-4.746, 8.22, 8.962], [-3.164, 10.96, 8.962], [-3.164, 5.48, 8.962], [-1.582, 8.22, 8.962], [-1.582, 2.74, 8.962], [0.0, 5.48, 8.962], [0.0, 0.0, 8.962], [1.582, 2.74, 8.962], [0.0, 9.134, 7.189], [-3.164, 9.134, 7.189], [1.582, 6.394, 7.189], [-1.582, 6.394, 7.189], [3.164, 3.654, 7.189], [0.0, 3.654, 7.189], [-1.582, 11.874, 7.189], [1.582, 0.914, 7.189], [-3.165, 7.307, 7.189], [-1.583, 10.047, 7.189], [-1.583, 4.566, 7.189], [-0.001, 7.307, 7.189], [-0.001, 1.826, 7.189], [1.581, 4.566, 7.189], [-4.747, 10.047, 7.189], [3.163, 1.826, 7.189], [-0.0, 10.96, 5.5], [-3.164, 10.96, 5.5], [1.582, 8.22, 5.5], [-1.582, 8.22, 5.5], [3.164, 5.48, 5.5], [-0.0, 5.48, 5.5], [4.746, 2.74, 5.5], [1.582, 2.74, 5.5], [-1.319, 10.49, 16.342], [0.8, 6.818, 16.298], [-3.414, 14.126, 16.331], [1.057, 11.858, 16.337], [3.175, 8.196, 16.298], [-1.045, 15.49, 16.336], [-1.163, 12.959, 16.142], [0.912, 9.364, 16.265], [3.106, 5.583, 15.574], [-3.576, 11.66, 16.109], [-1.504, 8.093, 15.582], [0.677, 4.29, 16.271], [-2.329, 12.202, 18.292], [-0.271, 8.513, 18.257], [1.976, 4.957, 18.26], [0.071, 13.589, 18.291], [2.237, 9.96, 18.259], [4.194, 6.237, 18.259], [-0.038, 11.013, 18.359], [1.988, 7.5, 18.349], [-2.145, 14.655, 18.381], [-2.452, 9.706, 18.394], [-0.278, 5.946, 18.341], [-4.588, 13.413, 18.361], [-1.403, 10.63, 20.414], [0.706, 6.977, 20.414], [-3.512, 14.284, 20.414], [0.97, 12.0, 20.414], [3.079, 8.347, 20.414], [-1.139, 15.654, 20.414], [-1.271, 13.142, 20.414], [0.838, 9.488, 20.414], [2.948, 5.835, 20.414], [-3.644, 11.772, 20.414], [-1.535, 8.118, 20.414], [0.574, 4.465, 20.414], [-2.458, 12.457, 22.469], [-0.348, 8.804, 22.469], [1.761, 5.15, 22.469], [-0.085, 13.827, 22.469], [2.025, 10.174, 22.469], [4.134, 6.52, 22.469], [-0.216, 11.315, 22.469], [1.893, 7.662, 22.469], [-2.326, 14.969, 22.469], [-2.589, 9.945, 22.469], [-0.48, 6.292, 22.469], [-4.699, 13.599, 22.469]]}, "work_of_adhesion_is_capped": "The calculated work to part is larger than the metal's own work of cohesion, so the work of adhesion is the latter. The work to part is the interface's, and a margin of under about 0.1 J/m² doesn't settle which would break first.", "run_times": ["search of a film's placings with PET-MAD (120 atoms): 116 s on 16 vCPUs (AMD EPYC).", "r²SCAN+rVV10 relaxation of a slab, 5 runs (48 to 120 atoms): 66 to 333 s each on 16 vCPUs (Intel Xeon)."]}